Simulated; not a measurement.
{"series": "Interstitial F at the Lomer edge dislocation in diamond-cubic elements", "what_changes": "the host", "about": "These values are gathered from the members' own records, and the series may have further members that aren't given here. A pair of members is compared in the methods that have both. The methods disagree on it if two put it in opposite orders, each by more than any stated margin, and it's otherwise too close to tell if one is within that margin. Signs are counted likewise. A percentage is null where the mean size is within the margin. Agreement between methods doesn't show that they're right.", "quantities": [{"quantity": "the binding energy at the best place found, with the Fermi level at mid-gap unless a note says otherwise, in eV (positive for attraction)", "methods_and_checks": ["Plane-wave PAW DFT, on periodic arrays of dislocations 1 to 4 nm apart. r²SCAN relaxed the structures, and the other methods are single points. This kind of calculation missed its small check against measurements. In Si, r²SCAN binds neutral O 44% and neutral B 90% more strongly than measured, and neutral Au 53% more weakly, though measurements average over sites. A weaker check of sites, mostly against images of nitride alloys, passed with 9 of 10: in eight cases in GaN, AlN and diamond (four from one experiment) r²SCAN puts the solute on the observed side of the core, as its size alone would, and in GaN it picks the dislocation that gathers more Al, but not the one that gathers more Mg. Binding energies in other hosts, and the charge levels, are unchecked."], "members": [{"member": "Si", "note": "Its charge is +1 at the core and +1 in the perfect crystal. Its record lists doubts.", "r²SCAN": 1.16, "HSE06": 1.19, "dielectric-dependent r²SCAN hybrid": 1.18}, {"member": "Ge", "note": "Its charge is +1 at the core and +1 in the perfect crystal. Its Fermi level is 12% of the way up the gap. In r²SCAN the clean cell would itself take up charge at that Fermi level, so the neutral line isn't the true reference there. Its record lists other doubts.", "r²SCAN": 1.11, "HSE06": 1.15, "dielectric-dependent r²SCAN hybrid": 1.13}], "agreement": {"margin": 0.03, "all methods": {"on_each_member's_sign": {"agree": 2, "disagree": 0}, "on_each_pair's_order": {"agree": 1, "disagree": 0}}, "HSE06 against r²SCAN": {"on_each_member's_sign": {"agree": 2, "disagree": 0}, "on_each_pair's_order": {"agree": 1, "disagree": 0}, "mean_difference": 0.035, "mean_absolute_difference_as_percent_of_the_mean_size": 3.1, "mean_absolute_difference_in_changes_between_members_as_percent_of_their_mean_size": 20.0}, "dielectric-dependent r²SCAN hybrid against r²SCAN": {"on_each_member's_sign": {"agree": 2, "disagree": 0}, "on_each_pair's_order": {"agree": 1, "disagree": 0}, "mean_difference": 0.02, "mean_absolute_difference_as_percent_of_the_mean_size": 1.8, "mean_absolute_difference_in_changes_between_members_as_percent_of_their_mean_size": 0.0}}}]}